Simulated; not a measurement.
{"formula": "Sr2Pt4AlSi3", "space_group": "P-4m2", "property": "plasma frequency and Fermi velocity", "method": {"name": "r²SCAN", "program": "The DFT code and BoltzTraP2 26.3.1", "known_error": "In our tests on 28 metals, its plasma frequencies missed the measured ones by 13% in the median and were mostly too high, most of all in the magnets Fe and FeSn, at 1.7 and 2.6 times the measured."}, "notes": ["BoltzTraP2 interpolated the bands from 680 irreducible k-points. The sums over the Fermi surface are at 300 K, without spin–orbit coupling. The plasma frequency is Drude's, unscreened. All electrons are taken to have one mean free path λ, which isn't calculated. Correlations that make electrons heavier are left out."], "values": {"plasma_frequency_eV": 4.48, "rms_fermi_velocity_1e5_m_per_s": 5.22, "resistivity_times_mean_free_path_1e-16_ohm_m2": 13.4, "lowest_plasma_frequency_eV": 2.84, "highest_plasma_frequency_eV": 5.1, "resistivity_times_mean_free_path_along_best_axis_1e-16_ohm_m2": 10.4, "resistivity_times_mean_free_path_along_worst_axis_1e-16_ohm_m2": 32.1}, "structure": {"cell": {"a": 4.293, "c": 10.08}, "sites": [["Sr", "2g", 0, 0.5, 0.25], ["Pt", "1a", 0, 0, 0], ["Pt", "1b", 0.5, 0.5, 0], ["Pt", "2g", 0, 0.5, 0.6307], ["Al", "1c", 0.5, 0.5, 0.5], ["Si", "1d", 0, 0, 0.5], ["Si", "2g", 0, 0.5, 0.8753]], "relaxed_in": "r²SCAN", "starting_structure": "a calculated one from the Alexandria database"}, "ground_state": {"method": "r²SCAN", "program": "dft", "energy_above_hull_meV_per_atom": 47, "magnetic_order": "none"}, "notes_on_the_results": {"notes": ["The plasma frequency is 5.10 eV in the ab plane and 2.84 along c, with a root mean square of 4.48. On their own k-mesh, these sums have 0.52 states per eV and atom at the Fermi level.", "The resistivity times λ is 10.4 × 10⁻¹⁶ Ω m² in the ab plane and 32.1 along c, with a harmonic mean of 13.4."]}, "run_times": {"this_property": ["r²SCAN single point with band energies (10 atoms, 256 k-points, bands at 50 k-points): 22 s on 4 vCPUs (AMD EPYC).", "r²SCAN single point with band energies, 6 runs (10 atoms, 256 k-points): from 15 s (bands at 126 k-points) to 24 s (bands at 680 k-points) on 16 vCPUs (AMD EPYC), summing to 1.8 min.", "BoltzTraP2, band interpolation and Boltzmann transport, 4 runs (10 atoms, 8 bands): from 4 s (50 irreducible k-points) to 7 s (680 irreducible k-points) on 4 vCPUs (Intel Xeon), summing to 21 s.", "Together these used 31 vCPU-minutes."]}}